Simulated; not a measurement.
{"formula": "Sr2TcO4", "space_group": "I4/mmm", "property": "orbital make-up of the electronic states", "method": {"name": "r²SCAN, with Löwdin's projections of the states", "program": "our DFT code", "known_error": "In our tests on 61 crystals, our DFT code and VASP agreed within 0.05 eV on a centre and 1 point on a share nine times in ten, but another choice of orbitals often changes a share by 10 to 60% of itself, and typically moves a centre by 0.1 eV, or by 0.3 for an early metal's d and 0.7 for a metal's p."}, "notes": ["Our DFT code projects the states on free atoms' orbitals, made orthogonal by Löwdin's method, and our own script averages over energy, so counts and shares are approximate.", "A shell's centre is the mean energy of the middle 80% of its filled states, over all its element's atoms, and its marks are the means around their 10% and 90% points. Its count includes its share of the bonds, so a formally empty shell has one too.", "What a shell has below the lowest energy that is counted, as in the 2s bands of N, O and F, is left out, so its count can be short.", "Energies are from the valence-band top, and states are counted down to −12 eV. A shell may have gaps between its marks, so its centre is a mean and needn't be a level. Weight in a distant band can pull a mark far out, and the centre too.", "The shares of the highest filled and the lowest empty state are means over any states that are degenerate with them. Those within 0.3 eV can differ, since a flatter band nearby can outweigh that state.", "The rest of the states lies in shells that aren't named, such as most elements' outer s, or in no orbital, as between the atoms. Most metals' empty p shells aren't projected on, so their neighbours' counts and shares take in part of that weight.", "The empty d shell of Sr is projected on for the shares, and not for the counts.", "The d shell of Sr is wide enough to take in part of the neighbours' states, so its weight in the filled states can be too high.", "The remaining notes are on the crystal's structure and ground state.", "r²SCAN can choose the wrong magnetic order, or give one to a crystal that really has none."], "caution": "The crystal's structure or ground state is in some doubt; see the notes after the results.", "structure": {"cell": {"a": 3.925, "c": 12.677}, "sites": [["Sr", "4e", 0, 0, 0.3538], ["Tc", "2a", 0, 0, 0], ["O", "4c", 0, 0.5, 0], ["O", "4e", 0, 0, 0.1619]], "relaxed_in": "r²SCAN", "starting_structure": "a calculated one from the Materials Project"}, "values": {"filled_shells": {"Tc 4d": {"electrons_per_atom": 4.8, "centre_eV": -3.85, "lower_mark_eV": -7.0, "upper_mark_eV": -0.5}, "O 2p": {"electrons_per_atom": 5.1, "centre_eV": -3.81, "lower_mark_eV": -6.4, "upper_mark_eV": -2.0}}, "shares_within_0.3_eV_of_the_valence_band_top_percent": {"Tc 4d": 57, "O 2p": 40, "Sr 4d": 2, "the rest": 1}, "shares_within_0.3_eV_of_the_conduction_band_bottom_percent": {"Tc 4d": 73, "O 2p": 18, "Sr 4d": 7, "the rest": 3}, "shares_of_the_highest_filled_state_percent": {"Tc 4d": 57, "O 2p": 41, "Sr 4d": 1, "the rest": 1}, "shares_of_the_lowest_empty_state_percent": {"Tc 4d": 69, "Sr 4d": 16, "O 2p": 14, "the rest": 1}}, "ground_state": {"method": "r²SCAN", "program": "our DFT code", "energy_above_hull_meV_per_atom": 0, "magnetic_order": "antiferromagnetic"}, "notes_on_the_results": {"notes": ["The remaining notes are on the crystal's structure and ground state.", "Without a U, the gap in r²SCAN of a compound with moments on an open d shell can be several times too narrow."]}, "run_times": {"this_property": ["Our DFT code, r²SCAN single point with density of states, 2 runs (14 atoms, 5×5×5 k-mesh, 1,210-point k-mesh for the density of states, spin-polarised): 41 to 44 s each on 16 vCPUs (AMD EPYC).", "Of these, the runs added for the analysis of the shells (methods run: r²SCAN) used 11 vCPU-minutes.", "Of these, the runs added for the analysis of the band edges (methods run: r²SCAN) used 12 vCPU-minutes.", "A calculation may also rest on runs that weren't added for it."]}}